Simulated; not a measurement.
{"formula": "NH6AsO4", "space_group": "I-42d", "property": "relaxed structure and formation energy", "method": {"name": "r²SCAN", "program": "dft", "known_error": "On oxides and halides in our tests, it missed measured formation enthalpies by 0.07 eV per atom and volumes by 1% on average. Its competing phases and elements may have used one too. Put on one zero, their energies agreed within 0.13 meV per atom in nine of ten, but about one magnetic run in fifty ended in another state."}, "notes": ["A learned potential took the relaxation's first steps, and DFT finished it. No distortion of lower symmetry was looked for, except any that an order of spins or orbitals brings, so the crystal may be unstable against one.", "The hull is built from a list of measured and predicted phases of these elements, in the same method. Most of those were relaxed by a learned potential and then loosely by DFT, which in a few left the potential's cell as it was.", "The formation energy leaves out zero-point energy, which matters with so much hydrogen, and in our tests those of compounds rich in N–H bonds lay 0.06 to 0.19 eV per atom below their measured enthalpies.", "A label such as H1 counts that element's sites, in the structure's order.", "The relaxed crystal is itself among the listed phases, one from the Materials Project.", "The gap in r²SCAN is typically 20 to 30% too narrow, by our tests."], "structure": {"cell": {"a": 7.583, "c": 7.798}, "sites": [["N", "4a", 0, 0, 0], ["H", "8d", 0.3451, 0.25, 0.125], ["H", "16e", 0.0194, 0.6104, 0.3245], ["As", "4b", 0, 0, 0.5], ["O", "16e", 0.0916, 0.6604, 0.8718]], "relaxed_in": "r²SCAN", "before_relaxation": {"source": "a calculated one from the Materials Project", "space_group": "I-42d", "cell": {"a": 7.633, "c": 8.01}, "sites": [["N", "4a", 0, 0, 0], ["H", "8d", 0.3428, 0.25, 0.125], ["H", "16e", 0.0155, 0.6114, 0.323], ["As", "4b", 0, 0, 0.5], ["O", "16e", 0.0913, 0.6644, 0.8693]]}}, "values": {"formation_energy_eV_per_atom": -0.931, "energy_above_hull_meV_per_atom": 34, "cohesive_energy_eV_per_atom": 3.68, "band_gap_eV": 5.08, "gap_is_direct": false, "least_direct_gap_eV": 5.17, "density_g_per_cm3": 2.36, "volume_Å3_per_atom": 9.34, "magnetic_order": "none", "dimensions_of_bonding": 3, "is_polar": false, "nearest_neighbours_Å": {"N–H": 1.03, "H–O": 1.2, "As–O": 1.69}, "neighbours": {"N": "4 H at 1.03 Å", "H1": "2 O at 1.20 Å (176° apart)", "H2": "1 N at 1.03 Å, facing 1 O at 1.87 Å (N–H···O 158°)", "As": "4 O at 1.69 Å [AsO₄ tetrahedron]", "O": "1 H at 1.20 Å and 1 As at 1.69 Å"}, "lowest_mixture_of_other_formulas": [{"formula": "H2O", "space_group": "Cmc2_1", "share_of_atoms": 0.583, "formation_energy_eV_per_atom": -1.045, "structure_is_from": "the Materials Project"}, {"formula": "NH4AsO2", "space_group": "P2_1/c", "share_of_atoms": 0.222, "formation_energy_eV_per_atom": -0.805}, {"formula": "As2O3", "space_group": "P2_1/c", "share_of_atoms": 0.139, "formation_energy_eV_per_atom": -1.265, "structure_is_from": "the Materials Project"}, {"formula": "N2", "space_group": "Pa-3", "share_of_atoms": 0.056, "formation_energy_eV_per_atom": -0.016, "structure_is_from": "the Materials Project"}], "energy_above_that_mixture_meV_per_atom": 34}, "measured": ["Measured: density 2.31 g/cm³ (single crystal).", "Measured: density 2.311 g/cm³ (tetragonal).", "Measured: formation enthalpy -251.47 kcal/mol, or -0.90873 eV/atom (298 K).", "Measured: formation enthalpy -1052 kJ/mol, or -0.9086 eV/atom (298 K).", "Measured: formation enthalpy -1052 kJ/mol (298 K).", "Measured: volume 9.53 Å³/atom (diffraction)."], "notes_on_the_results": {"notes": ["The formation energy is relative to N₂ molecules, H₂ molecules, black As (not its usual form) and O₂ molecules.", "Learned potentials relaxed some other structures of this formula and put them higher, and DFT didn't calculate them, so one may still be lower. Of those with another symmetry than this one, the nearest is in space group P2_12_12_1, and is estimated to lie about 45 meV per atom higher.", "No moments survive from a start with parallel spins.", "The band gap is indirect, from a point near k = (0.37, 0.38, 0.01) to Γ. The least direct gap lies at Γ. Here k is in the reciprocal axes of the conventional cell."]}, "run_times": {"relaxation_and_ground_state": ["r²SCAN single point (24 atoms, 45 k-points, spin-polarised): 15 s on 4 vCPUs (AMD EPYC).", "r²SCAN relaxation (24 atoms, 45 k-points, 7 steps): 19 s on 4 vCPUs (AMD EPYC).", "r²SCAN relaxation (24 atoms, 192 k-points, 2 steps): 8 s on 16 vCPUs (AMD EPYC).", "r²SCAN single point with band energies, 2 runs (24 atoms, 45 k-points): 14 s (bands at 14 k-points) and 20 s (bands at 37 k-points) on 4 vCPUs (AMD EPYC).", "Together these used 6.7 vCPU-minutes."]}}